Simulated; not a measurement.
{"formula": "Fe2Ni5Pt5", "space_group": "C2/m", "property": "magnetic ground state among collinear orders", "method": {"name": "r²SCAN", "program": "dft", "known_error": "On metals of V to Ni other than oxides and halides in our tests, it told rightly whether a magnet has a net moment or is an antiferromagnet in 82 of 96, made strong magnets' net moments 14% too large on average, and gave moments to 13 of 22 that have no magnetic order. Its competing phases and elements may have used any of our builds. Put on one zero, their energies agreed within 0.13 meV per atom in nine of ten, but about one magnetic run in fifty ended in another state."}, "notes": ["The moments are spins alone, and a site's is that within a sphere whose radius is about 0.4 of its atom's shortest bond.", "A label such as Ni1 counts that element's sites, in the structure's order.", "The values with spin–orbit coupling rest on a further run, with no atom moved and the spins started along c. All the others leave it out.", "Moments that are too large can reverse the polarisation's sign, as they do in iron.", "r²SCAN puts the magnetic metals Cr, Fe and Co too low in energy beside many of their compounds, so one that has been made can seem unstable, most of all where that element is among its competing phases.", "In our tests r²SCAN made most magnetic metals' net moments too large, a few by over half. A weak moment can be several times too large, and even a large one may not be real."], "caution": "Some of these results are doubtful; see the notes after them.", "values": {"magnetic_order": "ferromagnetic", "kind_of_order_is_decided_in_this_method": true, "net_moment_μB_per_formula_unit": 12.34, "magnetisation_T": 0.92, "site_moments_μB": {"Fe": 3.32, "Ni1": 0.87, "Ni2": 0.92, "Ni3": 0.85, "Pt1": 0.31, "Pt2": 0.41, "Pt3": 0.38}, "spin_polarisation_at_fermi_level_percent": -61, "with_spin_orbit": {"sizes_of_spin_moments_μB": {"Fe": 3.31, "Ni": 0.86, "Pt": {"from": 0.3, "to": 0.4}}, "net_spin_moment_μB_per_formula_unit": 12.17}, "without_it_on_the_same_k_points": {"sizes_of_spin_moments_μB": {"Fe": 3.32, "Ni": 0.87, "Pt": {"from": 0.31, "to": 0.41}}, "net_spin_moment_μB_per_formula_unit": 12.29}, "list_of_orders": [{"order": "parallel spins", "energy_meV_per_magnetic_atom": 0}, {"order": "spins opposed in none of the Fe–Fe pairs at 2.76 Å, none at 3.68 Å and half at 7.32 Å", "energy_meV_per_magnetic_atom": 19.1}, {"order": "spins opposed in none of the Fe–Fe pairs at 2.76 Å, none at 3.68 Å and all at 7.32 Å", "energy_meV_per_magnetic_atom": 38}, {"order": "spins opposed in none of the Fe–Fe pairs at 2.76 Å, 1/3 at 3.68 Å and none at 7.32 Å", "energy_meV_per_magnetic_atom": 54}, {"order": "spins opposed in all of the Fe–Fe pairs at 2.76 Å, none at 3.68 Å and all at 7.32 Å", "energy_meV_per_magnetic_atom": 62}]}, "structure": {"cell": {"a": 11.457, "b": 3.689, "c": 8.329, "beta": 117.49}, "sites": [["Fe", "4i", 0.3412, 0, 0.005], ["Ni", "2a", 0, 0, 0], ["Ni", "4i", 0.0869, 0, 0.7622], ["Ni", "4i", 0.1665, 0, 0.4988], ["Pt", "2d", 0, 0.5, 0.5], ["Pt", "4i", 0.2516, 0, 0.2395], ["Pt", "4i", 0.4194, 0, 0.7526]], "relaxed_in": "r²SCAN", "starting_structure": "a calculated one from the Alexandria database"}, "ground_state": {"method": "r²SCAN", "program": "dft", "energy_above_hull_meV_per_atom": 46}, "notes_on_the_results": {"notes": ["By their coarse meshes of k-points, the list's energies can be several meV off.", "The polarisation is averaged over about 0.1 eV, and is negative since it favours the minority spin.", "This is the lowest state found from 15 collinear starts. The list's distances and energies, per Fe or Ni atom, are from rougher runs with fewer k-points, on the structure relaxed from parallel spins. With the two compared states relaxed and with the full k-points, the best other state of short period (spins opposed in none of the pairs at 2.76 Å, none at 3.68 Å and all at 7.32 Å) lies 37 meV per Fe or Ni atom higher. An order that turns over less often, as with two layers up and two down, or unevenly, as with one spin in four, lies closer to parallel spins, at +19.1 meV per Fe or Ni atom in the rougher runs, but isn't counted as the best other state. The list leaves out further states, from +63 up."]}}